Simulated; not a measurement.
{"material": "amorphous Al₂O₃", "defect": "Na in place of Al", "method": "These results are calculated by density functional theory, in the hybrid HSE06 unless a key names another functional. The film is modelled by 6 periodic cells, with no surface, which were chosen from 8 for a low energy and a wide gap. First the learned potential PET-MAD-S 1.6 quenched them from the melt at about 60 K/ps, with springs to keep hot anions from pairing. r²SCAN then aged each by keeping whichever of over 100 local disturbances lowered it, and r²SCAN+rVV10 relaxed it to zero stress. Plain r²SCAN then relaxed its atoms once more. Each site is a random Al atom of a cell. The film only relaxes about the defect, and isn't melted or annealed with it, so an impurity that was there during growth may be bonded otherwise. Our plane-wave PAW DFT code relaxed each charge at fixed volume and spin, first in r²SCAN (500 eV) from distorted starts and from the neighbouring charges' structures, and then in HSE06 (450 eV) from the best of those, at the k-point (¼, ¼, ¼), with Γ too for the band edges. Spin–orbit coupling and zero-point motion are left out. Charged cells have Kumagai and Oba's correction, and vertical levels that of Gake et al., both in our own code, with the film's dielectric constants from perturbation theory in r²SCAN, at Γ in one to three of its cells.", "known_error": "In our tests, mostly on vacancies, H and main-group guests in oxides and nitrides, a site's thermodynamic level in HSE06 moved by 0.05 eV in VASP at the same structures (root mean square), by 0.2 in a cell four times as large, and by 0.2 with 60% more starts, which moved a mean of six sites by 0.1. Most hardly moved, and a few by 1 eV or more. Those starts moved HSE06's vertical levels by 0.4 eV, and formation energies in both HSE06 and r²SCAN by 0.2, apart from two sites in Si₃N₄. Where we compared them, HSE06's gaps of such cells lay from about 1.5 eV under measured ones (SiO₂ and AlN) to about 1 over (Nb₂O₅), so whether a level near an edge is in a real film's gap isn't settled.", "check_against_measurements": "In HSE06, eleven vertical levels in amorphous oxides were 0.9 eV from measured absorption, photoemission and detrapping energies (root mean square), which misses our bar of 0.6, though an absorption also has the attraction that these leave out. The error in a change was 1.2 eV, against 2.1 for predicting none. HSE06's thermodynamic levels in two silicate glasses failed against redox potentials in melts: under 80% of pairs were in order, and changes were worse than predicting none. A melt compensates each charge and these cells don't, and the errors follow the defect's charge, by about 1 eV for each unit.", "definitions": "A level is the Fermi level at which two relaxed charges are equal in energy, whatever barrier lies between them. A vertical level keeps the atoms of its first charge, and has no attraction between electron and hole. Each method's edges are its own highest filled and lowest empty levels of the same cell with nothing added. They can be tail states, and they and the film's own traps can lie on the miscoordinated atoms that a fast quench leaves. U is the level at which a charge gains an electron less that at which it loses one. It is given only at sites where every carrier is on or beside the defect, and the spin on the Na changes in both steps with no bond between anions made or broken, so its mean needn't be the difference of the mean levels. A carrier counts as spread if under about half of it lies in a sphere of 15 atoms' volume. So small a cell can't hold a shallow, hydrogen-like state. A state with no unpaired electron is spin-restricted. Each method has its own state of each charge, which is the lowest that it found, except that one with a spread carrier has to be 0.7 eV lower to count, and one with a carrier trapped elsewhere 0.5 eV. Charges that weren't tried can be lower, as the film itself can trap further carriers. A bond is any contact within 0.45 Å of the covalent radii's sum that no third atom bridges at over 80°. Formation energies have the Fermi level at the method's own valence edge, and exchange atoms with bcc Na and fcc Al. They leave out what the glass itself gained, where undoing the defect shows a gain. If the Na held all the change, its formal valence would be the charge plus 3. An atom's spin or share is that in its Voronoi cell.", "charges_tried": ["0", "−1", "−2"], "site": "5 of 6", "place_angstrom": [10.44, 5.08, 5.86], "bonds_of_the_Al_that_was_there_in_r2scan": "O at 1.72, O at 1.73, O at 1.75, O at 1.78 Å", "the_host_cells_atoms_by_number_of_bonds_in_r2scan": {"Al": {"4": 24, "5": 18, "6": 2}, "O": {"2": 4, "3": 58, "4": 4}}, "structure_before_relaxing_made_from_the_r2scan_host": {"lattice_angstrom": [[10.76, 0.053, -0.124], [0.053, 10.451, 0.085], [-0.123, 0.085, 10.452]], "positions_angstrom": {"Al1": [5.57, 2.21, 2.63], "Al2": [6.56, 7.58, 10.44], "Al3": [8.26, 2.24, 7.97], "Al4": [1.29, 0.27, 4.81], "Al5": [3.82, 8.8, 1.04], "Al6": [1.55, 2.89, 6.32], "Al7": [9.18, 9.46, 0.87], "Al8": [4.74, 8.93, 8.48], "Al9": [1.46, 7.59, 5.53], "Al10": [5.71, 5.03, 8.74], "Al11": [4.79, 2.95, 6.31], "Al12": [0.52, 2.79, 3.82], "Al13": [7.01, 4.79, 1.19], "Al14": [9.42, 7.19, 7.05], "Al15": [5.37, 8.27, 4.06], "Al16": [2.75, 3.85, 2.06], "Al17": [10.48, 10.25, 8.64], "Al18": [2.83, 6.94, 2.74], "Al19": [4.54, 10.47, 5.92], "Al20": [7.46, 10.22, 8.78], "Al21": [10.41, 4.63, 1.31], "Al22": [8.62, 9.51, 6.16], "Al23": [3.4, 6.16, 10.21], "Al24": [3.14, 4.82, 4.74], "Al25": [3.12, 3.59, 9.37], "Al26": [5.78, 2.25, 10.0], "Al27": [2.93, 1.21, 8.31], "Al28": [8.92, 5.18, 9.27], "Al29": [6.13, 7.31, 6.44], "Al30": [8.54, 0.95, 3.16], "Al31": [6.01, 5.14, 3.85], "Al32": [3.06, 6.56, 7.48], "Al33": [6.32, 10.14, 1.97], "Al34": [1.05, 0.19, 1.58], "Al35": [1.97, 8.87, 8.66], "Al36": [7.49, 4.44, 6.65], "Al37": [0.41, 7.01, 9.93], "Al38": [7.26, 1.35, 5.45], "Al39": [3.32, 0.72, 3.01], "Al40": [8.61, 3.69, 3.66], "Al41": [7.81, 7.52, 2.64], "Al42": [0.09, 2.44, 9.64], "Al43": [0.0, 8.19, 3.4], "O44": [5.49, 1.46, 5.67], "O45": [1.37, 1.04, 3.14], "O46": [6.76, 8.82, 3.2], "O47": [6.01, 1.39, 1.1], "O48": [0.59, 1.65, 5.54], "O49": [2.71, 6.13, 5.79], "O50": [1.42, 7.17, 3.69], "O51": [3.29, 5.27, 3.04], "O52": [8.05, 2.66, 6.27], "O53": [7.42, 4.56, 4.71], "O54": [8.45, 0.11, 4.7], "O55": [7.04, 1.45, 9.08], "O56": [8.14, 3.91, 8.41], "O57": [0.55, 8.76, 9.71], "O58": [2.18, 8.19, 7.05], "O59": [5.66, 6.67, 4.78], "O60": [8.12, 8.06, 0.96], "O61": [2.06, 6.72, 9.09], "O62": [5.58, 8.93, 0.88], "O63": [3.78, 5.03, 8.49], "O64": [10.69, 9.37, 1.88], "O65": [9.83, 6.63, 8.74], "O66": [9.94, 9.14, 7.24], "O67": [5.09, 0.41, 3.1], "O68": [5.96, 3.98, 10.24], "O69": [1.73, 2.61, 9.02], "O70": [7.2, 2.04, 3.66], "O71": [0.63, 9.15, 4.82], "O72": [3.06, 0.19, 4.79], "O73": [4.6, 7.49, 7.51], "O74": [3.69, 2.42, 2.53], "O75": [8.96, 9.92, 9.63], "O76": [0.31, 1.04, 0.32], "O77": [3.44, 9.02, 9.66], "O78": [9.87, 1.58, 8.32], "O79": [6.56, 5.89, 7.41], "O80": [1.49, 0.12, 8.21], "O81": [6.68, 6.2, 2.35], "O82": [2.82, 10.17, 1.64], "O83": [3.09, 4.43, 0.42], "O84": [3.17, 2.38, 6.88], "O85": [5.46, 9.03, 5.64], "O86": [3.96, 8.22, 3.06], "O87": [7.87, 7.94, 6.38], "O88": [8.11, 0.08, 1.75], "O89": [8.69, 4.37, 1.95], "O90": [10.12, 4.03, 10.1], "O91": [0.2, 6.18, 1.0], "O92": [7.58, 5.92, 10.23], "O93": [5.14, 6.53, 10.01], "O94": [4.21, 10.43, 7.67], "O95": [2.98, 7.2, 1.03], "O96": [8.94, 5.47, 6.64], "O97": [10.19, 4.22, 4.36], "O98": [4.72, 4.14, 5.0], "O99": [0.75, 4.2, 7.04], "O100": [7.59, 0.22, 7.0], "O101": [0.03, 6.78, 6.06], "O102": [9.26, 7.51, 3.5], "O103": [5.93, 3.94, 2.46], "O104": [5.82, 3.59, 7.51], "O105": [4.11, 2.1, 9.4], "O106": [0.99, 3.67, 2.22], "O107": [6.44, 8.82, 8.99], "O108": [2.01, 3.51, 4.68], "O109": [9.7, 2.19, 3.15], "Na110": [10.44, 5.08, 5.86]}}, "gap_in_hse06_ev": 5.31, "gap_in_r2scan_ev": 4.22, "levels": [{"charges": "0/−1", "above_valence_edge_in_hse06_ev": 1.49, "below_conduction_edge_in_hse06_ev": 3.82, "above_valence_edge_in_r2scan_ev": 0.39, "notes_on_hse06": ["Here the spin changes on the atoms beside the Na, and hardly on the Na itself."]}, {"charges": "−1/−2", "above_valence_edge_in_hse06_ev": 1.34, "below_conduction_edge_in_hse06_ev": 3.97, "above_valence_edge_in_r2scan_ev": 0.71, "notes_on_hse06": ["Here the spin changes on the atoms beside the Na, and hardly on the Na itself."]}, {"charges": "0/−2", "above_valence_edge_in_hse06_ev": 1.42, "below_conduction_edge_in_hse06_ev": 3.89, "above_valence_edge_in_r2scan_ev": 0.55}], "vertical_levels": [{"from_charge": "−1", "to_charge": "−2", "above_valence_edge_in_hse06_ev": 3.63, "below_conduction_edge_in_hse06_ev": 1.68}], "states_in_hse06": [{"charge": "0", "unpaired_electrons": 0, "carriers": "on or beside the defect", "lowest_of_the_charges_tried_at_fermi_levels": "below 1.42 eV", "formation_energy_in_r2scan_ev": 7.03, "bonds_of_the_added_Na": "O at 2.08, O at 2.16, O at 2.26, O at 2.30 Å", "new_bonds_between_anions": ["O99–O108 at 1.48 Å"], "other_minima": [{"uncorrected_energy_over_this_in_hse06_ev": 0.14, "unpaired_electrons": 0}, {"uncorrected_energy_over_this_in_hse06_ev": 0.72, "unpaired_electrons": 2, "carriers": "some trapped elsewhere in the film"}], "unpaired_electrons_tried_in_either_method": [0, 2], "starts": {"HSE06": 4, "r²SCAN": 26}, "largest_force_ev_per_angstrom": 0.013, "relaxed_positions_of_atoms_that_moved_over_0.15_angstrom": {"Al2": [6.65, 7.42, 10.38], "Al3": [8.16, 2.13, 8.05], "Al6": [1.47, 2.11, 7.11], "Al8": [4.83, 8.6, 8.74], "Al10": [6.31, 4.74, 8.7], "Al11": [4.7, 2.76, 6.58], "Al12": [0.55, 2.77, 3.4], "Al13": [6.81, 4.7, 1.32], "Al14": [9.61, 7.21, 7.21], "Al15": [5.41, 8.16, 3.93], "Al16": [2.87, 3.84, 1.88], "Al17": [10.49, 10.44, 8.8], "Al19": [4.58, 10.31, 5.96], "Al21": [10.39, 4.71, 1.45], "Al22": [8.69, 9.5, 6.31], "Al23": [3.31, 6.19, 10.03], "Al24": [3.01, 4.71, 4.86], "Al25": [3.22, 3.59, 9.1], "Al26": [5.61, 2.31, 10.02], "Al27": [3.32, 0.65, 8.59], "Al28": [9.0, 5.24, 9.01], "Al31": [5.99, 4.86, 4.35], "Al32": [3.11, 6.67, 7.35], "Al36": [7.9, 4.46, 6.51], "Al37": [0.45, 7.19, 10.14], "Al40": [8.65, 3.64, 3.4], "Al41": [7.8, 7.54, 2.4], "Al42": [0.09, 2.65, 9.72], "O46": [6.72, 8.77, 3.0], "O47": [6.06, 1.59, 1.17], "O48": [0.57, 1.41, 5.83], "O51": [3.14, 5.16, 3.09], "O53": [7.73, 4.56, 4.68], "O54": [8.35, 0.04, 4.79], "O55": [6.87, 1.42, 9.13], "O56": [7.89, 3.83, 8.48], "O57": [0.57, 8.97, 9.83], "O58": [2.32, 8.36, 6.93], "O59": [5.83, 6.58, 4.65], "O60": [8.23, 8.09, 0.77], "O61": [1.98, 7.02, 9.01], "O62": [5.45, 9.3, 0.74], "O63": [3.46, 5.22, 8.38], "O65": [9.9, 6.81, 8.94], "O66": [10.03, 9.29, 7.41], "O68": [5.9, 4.05, 10.38], "O69": [1.49, 3.07, 8.68], "O73": [4.74, 7.41, 7.41], "O75": [8.93, 10.19, 9.7], "O76": [0.46, 1.11, 0.23], "O77": [3.32, 9.33, 9.58], "O78": [9.89, 1.79, 8.36], "O79": [6.5, 5.47, 6.98], "O80": [1.54, 0.32, 8.21], "O81": [6.66, 6.41, 1.61], "O83": [3.24, 4.43, 0.27], "O84": [3.25, 1.93, 7.14], "O85": [5.53, 8.93, 5.49], "O86": [4.01, 8.06, 2.92], "O87": [7.97, 7.88, 6.53], "O89": [8.47, 4.27, 1.74], "O90": [10.04, 4.19, 10.11], "O91": [0.24, 6.25, 1.16], "O92": [7.38, 5.98, 9.55], "O93": [4.85, 7.12, 9.96], "O94": [4.59, 10.16, 7.73], "O95": [2.82, 7.19, 0.95], "O96": [9.24, 5.36, 7.14], "O97": [10.31, 4.38, 3.36], "O98": [4.62, 4.02, 5.27], "O99": [1.68, 3.73, 5.97], "O100": [7.69, 0.29, 7.12], "O101": [0.04, 7.04, 6.14], "O102": [9.2, 7.49, 3.34], "O103": [5.89, 4.06, 2.75], "O104": [5.22, 3.36, 8.13], "O105": [3.85, 1.94, 9.71], "O106": [1.14, 3.47, 1.83], "O107": [6.59, 8.7, 9.01], "O108": [1.92, 3.29, 4.59], "Na110": [10.63, 5.12, 5.37]}}, {"charge": "−1", "unpaired_electrons": 1, "carriers": "on or beside the defect", "formation_energy_in_r2scan_ev": 7.42, "correction_included_in_hse06_ev": 0.07, "bonds_of_the_added_Na": "O at 2.08, O at 2.12, O at 2.18, O at 2.22, O at 2.47 Å", "atoms_with_most_spin": [{"atom": "O96", "spin": 0.62, "from_the_added_atom_angstrom": 2.2, "bonds": "Al at 1.87, Al at 1.95, Al at 2.00, Na at 2.22 Å"}, {"atom": "O79", "spin": 0.29, "from_the_added_atom_angstrom": 3.7, "bonds": "Al at 1.81, Al at 1.85, Al at 1.85 Å"}], "other_minima": [{"uncorrected_energy_over_this_in_hse06_ev": 0.31, "unpaired_electrons": 1}], "unpaired_electrons_tried_in_either_method": [1], "starts": {"HSE06": 4, "r²SCAN": 18}, "largest_force_ev_per_angstrom": 0.025, "relaxed_positions_of_atoms_that_moved_over_0.15_angstrom": {"Al2": [6.36, 7.73, 10.46], "Al5": [3.89, 8.55, 0.91], "Al6": [1.31, 3.04, 6.39], "Al10": [6.62, 4.82, 8.79], "Al12": [0.49, 2.87, 3.65], "Al13": [6.88, 4.82, 1.1], "Al14": [9.58, 7.3, 7.23], "Al17": [10.54, 10.3, 8.88], "Al18": [2.65, 6.88, 2.66], "Al25": [3.31, 3.6, 9.33], "Al28": [9.89, 4.77, 8.41], "Al34": [1.12, 0.04, 1.51], "Al36": [7.57, 4.34, 6.43], "Al37": [0.51, 7.01, 10.16], "Al40": [8.54, 3.55, 3.28], "Al42": [0.27, 2.37, 9.65], "O51": [3.13, 5.23, 3.01], "O53": [7.56, 4.5, 4.59], "O58": [2.36, 8.24, 7.04], "O62": [5.59, 9.15, 0.85], "O65": [10.07, 6.52, 8.78], "O66": [9.95, 9.2, 7.44], "O69": [1.93, 2.52, 9.16], "O73": [4.78, 7.42, 7.56], "O76": [0.4, 0.81, 0.17], "O79": [6.87, 5.84, 7.26], "O82": [2.89, 10.0, 1.65], "O84": [3.07, 2.54, 6.87], "O86": [4.01, 7.96, 2.91], "O89": [8.46, 4.11, 1.56], "O90": [10.38, 3.96, 10.03], "O91": [0.1, 6.1, 1.14], "O92": [6.96, 6.06, 10.07], "O93": [4.69, 7.07, 10.61], "O95": [2.5, 7.2, 0.97], "O96": [8.98, 5.5, 6.8], "O97": [10.13, 4.37, 3.35], "O99": [0.32, 3.92, 7.49], "O101": [0.02, 6.97, 6.17], "O104": [5.99, 3.64, 7.38], "O105": [4.27, 2.07, 9.25], "O106": [1.1, 3.41, 2.0], "O108": [1.73, 3.74, 4.79], "Na110": [9.61, 5.87, 4.7]}}, {"charge": "−2", "unpaired_electrons": 0, "lowest_of_the_charges_tried_at_fermi_levels": "above 1.42 eV", "formation_energy_in_r2scan_ev": 8.14, "correction_included_in_hse06_ev": 0.39, "bonds_of_the_added_Na": "O at 2.06, O at 2.10, O at 2.21, O at 2.22, O at 2.56 Å", "other_minima": [{"uncorrected_energy_over_this_in_hse06_ev": 0.34, "unpaired_electrons": 0}], "unpaired_electrons_tried_in_either_method": [0], "starts": {"HSE06": 3, "r²SCAN": 13}, "largest_force_ev_per_angstrom": 0.018, "relaxed_positions_of_atoms_that_moved_over_0.15_angstrom": {"Al2": [6.36, 7.72, 10.44], "Al4": [1.29, 0.4, 4.7], "Al5": [3.9, 8.57, 0.89], "Al6": [1.34, 2.99, 6.4], "Al10": [6.49, 4.76, 8.72], "Al12": [0.51, 2.9, 3.64], "Al13": [6.88, 4.83, 1.07], "Al14": [9.59, 7.22, 7.18], "Al17": [10.51, 10.33, 8.87], "Al18": [2.68, 6.88, 2.64], "Al25": [3.43, 3.57, 9.37], "Al28": [9.89, 4.78, 8.36], "Al34": [1.12, 0.11, 1.42], "Al36": [7.82, 4.51, 6.37], "Al37": [0.51, 7.03, 10.14], "Al40": [8.56, 3.58, 3.23], "Al42": [0.28, 2.45, 9.43], "O45": [1.41, 1.0, 2.99], "O48": [0.55, 1.78, 5.38], "O53": [7.65, 4.57, 4.54], "O58": [2.4, 8.3, 7.02], "O62": [5.6, 9.16, 0.84], "O65": [10.1, 6.53, 8.77], "O66": [9.86, 9.21, 7.45], "O69": [2.01, 2.54, 9.23], "O71": [0.64, 9.3, 4.81], "O73": [4.78, 7.44, 7.56], "O76": [0.41, 0.87, 0.06], "O77": [3.43, 9.14, 9.56], "O79": [6.63, 5.62, 7.11], "O83": [3.28, 4.42, 0.43], "O84": [3.05, 2.48, 6.89], "O86": [4.01, 7.99, 2.87], "O89": [8.47, 4.13, 1.52], "O90": [10.36, 3.97, 10.0], "O91": [0.1, 6.12, 1.11], "O92": [6.91, 6.05, 10.0], "O93": [4.68, 7.11, 10.59], "O95": [2.5, 7.2, 0.95], "O96": [9.23, 5.44, 6.75], "O97": [10.16, 4.39, 3.3], "O99": [0.36, 3.67, 7.66], "O101": [0.06, 7.13, 6.13], "O102": [9.25, 7.66, 3.45], "O104": [5.72, 3.39, 7.75], "O105": [4.24, 1.94, 9.42], "O106": [1.14, 3.45, 2.0], "O108": [1.72, 3.8, 4.84], "Na110": [9.84, 5.89, 4.67]}}]}